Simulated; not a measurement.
{"formula": "C11H11Br2N2Sb", "space_group": "P2_1/m", "property": "spin–orbit splittings at the band edges", "method": {"name": "r²SCAN with spin–orbit coupling", "program": "dft", "known_error": "In our tests on 11 semiconductors with no atom heavier than tellurium, r²SCAN's split-off energies were typically 5% under the measured ones (in Carrier and Wei, arXiv:cond-mat/0403409), while its gaps are usually too narrow, and its spin splittings have had only one test against measurement (Sakano et al., arXiv:1205.3005)."}, "notes": ["The bands, and so the gap, were made self-consistent with spin–orbit coupling, with no atom moved.", "The crystal has an inversion, which with time reversal keeps every level twofold, so no band's spins are split.", "Coordinates of k are in the reciprocal axes of the conventional cell.", "The remaining notes are on the crystal's structure and ground state.", "In a crystal of molecules, the gap in r²SCAN+rVV10 was typically 35 to 45% narrower than by G₀W₀ in our tests."], "values": {"r²SCAN_gap_without_the_coupling_eV": 2.12, "r²SCAN_gap_with_the_coupling_eV": 2.1, "valence_top_at": "zone-boundary point k = (0, 0, 0.5)", "conduction_bottom_at": "zone-boundary point k = (0.5, 0, −0.5)", "valence_spin_splitting_meV": 0, "valence_spin_splitting_coefficient_α_eV_Å": 0, "conduction_spin_splitting_meV": 0, "conduction_spin_splitting_coefficient_α_eV_Å": 0}, "structure": {"cell": {"a": 5.639, "b": 16.418, "c": 6.989, "beta": 97.15}, "sites": [["N", "4f", 0.1374, 0.1683, 0.1591], ["H", "2e", 0.1397, 0.25, 0.628], ["H", "4f", 0.0169, 0.5274, 0.2425], ["H", "4f", 0.0384, 0.6955, 0.2208], ["H", "4f", 0.291, 0.0611, 0.0814], ["H", "4f", 0.2969, 0.5391, 0.5856], ["H", "4f", 0.3138, 0.6885, 0.5717], ["C", "2e", 0.0682, 0.25, 0.7652], ["C", "4f", 0.0001, 0.5382, 0.7518], ["C", "4f", 0.0266, 0.7052, 0.7461], ["C", "4f", 0.1533, 0.0869, 0.1586], ["C", "4f", 0.1729, 0.5753, 0.6564], ["C", "4f", 0.1845, 0.6595, 0.6514], ["Sb", "2e", 0.3733, 0.25, 0.9793], ["Br", "4f", 0.4895, 0.6125, 0.2244]], "relaxed_in": "r²SCAN+rVV10", "starting_structure": "a measured one from the Crystallography Open Database"}, "ground_state": {"method": "r²SCAN+rVV10", "program": "dft", "energy_above_hull_meV_per_atom": 211, "magnetic_order": "none"}, "notes_on_the_results": {"notes": ["Without the coupling, neither edge is a threefold level that lies clear of the other bands, so no split-off energy is given."]}, "run_times": {"this_property": ["r²SCAN single point, 2 runs (54 atoms): 8 s (16 k-points) and 26 s (72 k-points) on 16 vCPUs.", "r²SCAN single point with band energies, 3 runs (54 atoms, 16 k-points): from 10 s (bands at 20 k-points) to 20 s (bands at 56 k-points) on 16 vCPUs (AMD EPYC), summing to 44 s.", "r²SCAN+SOC single point with band energies (54 atoms, 16 k-points, with a search for the band edges over many further k-points): 26 s on 16 vCPUs (AMD EPYC).", "Together these used 28 vCPU-minutes."]}}